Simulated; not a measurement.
{"formula": "La3PdAl3Si2", "space_group": "P-62m", "property": "relaxed structure and formation energy", "method": {"name": "r²SCAN", "program": "dft", "known_error": "On alloys and other crystals with few anions or none in our tests, it missed measured formation enthalpies by 0.05 eV per atom and volumes by 1.5% on average. Its competing phases and elements may have used any of our builds. Put on one zero, their energies agreed within 0.13 meV per atom in nine of ten, but about one magnetic run in fifty ended in another state."}, "notes": ["A learned potential took the relaxation's first steps, and DFT finished it. No distortion of lower symmetry was looked for, except any that an order of spins or orbitals brings, so the crystal may be unstable against one.", "The hull is built from a list of measured and predicted phases of these elements, in the same method. Most of those were relaxed by a learned potential and then loosely by DFT, which in a few left the potential's cell as it was.", "In our tests the cohesive energies of 22 transition metals missed by 0.4 eV per atom on average, and a compound carries its elements' errors in proportion.", "The states at the Fermi level are averaged over about 0.1 eV.", "The formation energy is relative to double hcp La, fcc Pd (ferromagnetic in r²SCAN, unlike the real metal; the moments lower that metal by about 10 meV per Pd atom), fcc Al and diamond Si.", "Our list of phases has no other structure of this formula, so none was compared."], "structure": {"cell": {"a": 7.218, "c": 4.453}, "sites": [["La", "3f", 0.415, 0, 0], ["Pd", "1a", 0, 0, 0], ["Al", "3g", 0.7731, 0, 0.5], ["Si", "2d", "1/3", "2/3", 0.5]], "relaxed_in": "r²SCAN", "before_relaxation": {"source": "a calculated one from the Alexandria database", "space_group": "P-62m", "cell": {"a": 7.219, "c": 4.441}, "sites": [["La", "3f", 0.4161, 0, 0], ["Pd", "1a", 0, 0, 0], ["Al", "3g", 0.7708, 0, 0.5], ["Si", "2d", "1/3", "2/3", 0.5]]}}, "values": {"formation_energy_eV_per_atom": -0.726, "energy_above_hull_meV_per_atom": 62, "cohesive_energy_eV_per_atom": 4.73, "band_gap_eV": 0.0, "states_at_fermi_level_per_eV_per_atom": 0.49, "unenhanced_sommerfeld_coefficient_mJ_per_K2_per_mol_of_atoms": 1.15, "density_g_per_cm3": 5.46, "volume_Å3_per_atom": 22.32, "magnetic_order": "none", "dimensions_of_bonding": 3, "is_polar": false, "nearest_neighbours_Å": {"Pd–Al": 2.76, "Al–Si": 2.87, "La–Pd": 3.0}, "neighbours": {"La": "1 Pd at 3.00 Å, 4 Si at 3.11 Å, 6 Al (2 at 3.41 and 4 at 3.42 Å) and 4 La at 3.76 Å", "Pd": "6 Al at 2.76 Å and 3 La at 3.00 Å", "Al": "2 Pd at 2.76 Å, 2 Al at 2.84 Å, 2 Si at 2.87 Å and 6 La (2 at 3.41 and 4 at 3.42 Å)", "Si": "3 Al at 2.87 Å and 6 La at 3.11 Å"}, "lowest_mixture_of_other_formulas": [{"formula": "La3Al2Si2", "space_group": "Immm", "share_of_atoms": 0.518, "formation_energy_eV_per_atom": -0.718, "structure_is_by_analogy": true}, {"formula": "LaPd2Al3", "space_group": "P6/mmm", "share_of_atoms": 0.296, "formation_energy_eV_per_atom": -0.877, "structure_is_from": "the Materials Project"}, {"formula": "LaAlSi", "space_group": "I4_1md", "share_of_atoms": 0.111, "formation_energy_eV_per_atom": -0.745, "structure_is_from": "the Materials Project"}, {"formula": "La2PdSi3", "space_group": "P6/mmm", "share_of_atoms": 0.074, "formation_energy_eV_per_atom": -0.984, "structure_is_by_analogy": true}], "energy_above_that_mixture_meV_per_atom": 62}, "notes_on_the_results": {"notes": ["No lower state came from starting with parallel spins. The first, coarse run had moments, which died in the relaxation."]}, "run_times": {"relaxation_and_ground_state": ["The learned potential PET-MAD, first guess at the structure, which DFT may not use (9 atoms): 8 s on 4 vCPUs (AMD EPYC).", "r²SCAN single point, 5 runs (9 atoms): from 11 s (80 k-points, spin-polarised) to 23 s (200 k-points, spin-polarised, light settings) on 4 vCPUs, summing to 80 s.", "r²SCAN relaxation, 2 runs (9 atoms, 225 k-points, spin-polarised, 5 steps): 17 to 24 s each on 16 vCPUs (Intel Xeon).", "r²SCAN single point with band energies (9 atoms, 324 k-points, bands at 116 k-points): 8 s on 16 vCPUs (Intel Xeon).", "Together these used 19 vCPU-minutes."]}}